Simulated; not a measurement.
{"formula": "Ca2MgFeO6", "space_group": "C2/m", "property": "electric field gradients and quadrupole couplings", "method": {"name": "r²SCAN+U (U = 2.5 eV on Fe)", "program": "dft", "known_error": "In our tests on 74 crystals, none a known magnet or with a U, 83 quadrupole couplings lay typically 10% from the measured ones, but small ones can be far off, and in four salts with nearly degenerate d orbitals Fe's Mössbauer splittings were mostly 1.6 to 3 times too large."}, "notes": ["The gradients are for atoms at rest. Vzz is the tensor's principal value of largest size. A coupling is the size of eQVzz/h, for the isotope's tabulated quadrupole moment Q (Stone, IAEA, INDC(NDS)-0833, 2021). A site's number counts its element's sites in the structure's order.", "The gradients are those of the magnetic state, whose order, uneven filling of the orbitals or slight distortion can give a site a gradient or an asymmetry that the structure's symmetry forbids. Where it makes a site's atoms differ, the largest is given. An NQR line leaves out the hyperfine field of that order, which would split it.", "The remaining notes are on the crystal's structure and ground state.", "r²SCAN+U can choose the wrong magnetic order, or give one to a crystal that really has none."], "caution": "Some of these results are doubtful; see the notes after them.", "structure": {"cell": {"a": 9.26, "b": 5.334, "c": 5.394, "beta": 125.38}, "sites": [["Ca", "4i", 0.2489, 0, 0.7428], ["Mg", "2a", 0, 0, 0], ["Fe", "2d", 0, 0.5, 0.5], ["O", "4i", 0.2629, 0, 0.1918], ["O", "8j", 0.0377, 0.26, 0.3015]], "relaxed_in": "r²SCAN+U (U = 2.5 eV on Fe)", "starting_structure": "a calculated one from the Alexandria database"}, "values": {"sites": {"Ca": {"Vzz_1e21_V_per_m2": -1.77, "asymmetry": 0.35, "isotope": "43Ca", "quadrupole_coupling_size_MHz": 1.75, "highest_NQR_line_MHz": 0.37}, "Mg": {"Vzz_1e21_V_per_m2": -0.16, "asymmetry": 0.56, "Vzz_axis": "at 44° to its shortest bond (to O)", "isotope": "25Mg", "quadrupole_coupling_size_MHz": 0.782, "highest_NQR_line_MHz": 0.223}, "Fe": {"Vzz_1e21_V_per_m2": -0.21, "asymmetry": 0.62}, "O1": {"Vzz_1e21_V_per_m2": 7.14, "asymmetry": 0.49, "isotope": "17O", "quadrupole_coupling_size_MHz": 4.42, "highest_NQR_line_MHz": 1.27}, "O2": {"Vzz_1e21_V_per_m2": 6.59, "asymmetry": 0.2, "isotope": "17O", "quadrupole_coupling_size_MHz": 4.08, "highest_NQR_line_MHz": 1.21}}}, "ground_state": {"method": "r²SCAN+U", "program": "dft", "energy_above_hull_meV_per_atom": 109, "magnetic_order": "ferromagnetic"}, "notes_on_the_results": {"notes": ["At Ca, Fe, O1 and O2, a coarser mesh of k-points may change the gradient by up to a quarter, or by 0.04 × 10²¹ V/m² where it is small.", "The remaining notes are on the crystal's structure and ground state.", "The crystal's relaxation began in space group I4/m with 10 atoms in the primitive cell, and didn't keep that symmetry.", "The electrons with a U may settle in several states, and this is the lowest that a search found in this cell.", "The ground state's Fermi level lies about 0.4 eV below a gap of about 1.0 eV, with 1 hole between them for every 10 atoms.", "The crystal comes out as a metal with its U, which suits insulators: a U favours moments, and an order of charges or orbitals that would open a gap can be missed."]}, "run_times": {"this_property": ["r²SCAN+U single point with electric field gradients, 2 runs (40 atoms, spin-polarised): 2.1 min (128 k-points) and 7.1 min (280 k-points) on 16 vCPUs (AMD EPYC)."]}}